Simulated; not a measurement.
{"film": "amorphous In–Ga oxide (In:Ga = 2:1)", "defect": "one added H", "series": "Added H atoms in amorphous In–Ga oxide (In:Ga = 2:1), from site to site", "method": "Plane-wave PAW DFT in our DFT code, at the one k-point (¼, ¼, ¼) and at the film's own fixed lattice. r²SCAN found the structures, with the middle of a smooth cutoff at 330 eV in the searches and then at 540 eV. HSE06, DD-PBE0 and HISS are single points at those structures, at 510 eV. DD-PBE0 has 1/ε∞ = 0.259 of exact exchange, by the film's calculated ε∞, and HISS is a double range-separated hybrid. An even number of electrons was relaxed without spin, and then tested for a lower magnetic state in r²SCAN, but in the hybrids only at saddles with a narrow gap. \"HSE06, relaxed\" is no single point, but has each structure converged again in HSE06. At each charge DFT relaxed starting structures about the site, and for a full shell that stayed there a learned potential proposed more. The lowest form at the site was taken, which needn't be the lowest in the cell. Where hops were searched, it then settled, step by step, into any lower minimum that it reaches with its electrons kept, either over less than 0.2 eV or, if that minimum is no hop away, by a way no higher than its lowest hop. Values are for the settled form unless they say otherwise. H was searched throughout one sphere, of radius 3.5 Å about an O, so its forms lie at different places. At +1 it's a hydroxyl. At −1 it was searched as H⁻ on metal, and separately as a hydroxyl beside two electrons that metals trap within 4.2 Å of the H, and a level takes the lower of those in each method unless it says otherwise. That second search mostly began by drawing two metals together as the O between them made way. It had no learned potential, hops or settling, so how fast its form arises is unknown, and charge 0 wasn't started from it. A formation energy has the Fermi level at the conduction edge, counts O from ½O₂ and H from ½H₂ at rest, and has Kumagai and Oba's correction for a charge's images. A level (q/q′) is the Fermi level at which those charges tie. Levels are counted from the same method's conduction edge in the perfect cell, with its atoms at rest, so a negative one is in the gap and a positive one in the band. That edge is at Γ, from a 2×2×2 mesh. Electrons that spread over more than a quarter of the atoms are the band's, and give no value. Atoms' shares and charges, lengths and harmonic wavenumbers are r²SCAN's. A free energy adds the ideal gas and three modes for each atom that comes or goes, and no other change in the film's vibrations or edges. To see whether the glass itself had relaxed, each full shell's form was undone, with any missing O put back in the best of up to 25 holes. A form one hop away wasn't, and may include such a gain. It's the end of one of the lowest few hops, and others may end lower. In, Ga and Zn count as bonded to O within 2.65, 2.35 and 2.5 Å, and to H within 2.45, 2.2 and 2.25. A bond to O is broken or made if it passes that by 0.15 Å on both sides. Coordinates are in Å from the O, the vacant site, the H or the middle of two H.", "film's_making": "The film is modelled by 8 cubic, periodic and stoichiometric cells of 180 atoms, with no surface and no hydrogen of their own. A learned potential cooled each from a melt, at 10 K/ps from 1,900 to 700 K, at no pressure. r²SCAN relaxed the cells to zero pressure, though a cube keeps a shear stress of about 1 GPa, and aged them: it put a vacancy (neutral, and +2) or a proton at each O, or a hydride beside each metal atom, relaxed, undid that and relaxed again, and kept any form that was over 0.04 eV lower with no O–O or metal–metal bond. A wider search can still find lower ones. A sputtered or ALD film isn't made so, and its structure may differ.", "known_errors": "At 34 sites r²SCAN's search was repeated with twice the effort and another seed. Of their 60 forms, 49 kept their energy within 0.05 eV. Seven came out lower, by up to 0.4 eV (about 30% of r²SCAN's gap), and four higher, by up to 0.75. Forms in five compositions were relaxed again in cells eight times as large, in r²SCAN at the lower cutoff and with no new search. Some bare vacancies then gave their electrons to the band, and fell by 0.4 to 1.5 eV (30% of r²SCAN's gap or more), so the small cell can hold forms that a film wouldn't. They were all three neutral ones whose filled level lay within 0.3 eV of the conduction edge, three of 13 from there to 0.7, and seven of nine at +1 within 0.6, but none of 13 deeper forms. With electrons kept at the defect, 39 levels moved by 0.05 eV (root mean square; 4% of that gap), and 81 formation energies by 0.06, but 20 others, in which more than five atoms move over 0.5 Å, by 0.18 (15%). At the same structures, 16 r²SCAN levels differed in VASP by 0.04 eV, and 40 formation energies by 0.07 (root mean squares; 3 and 5% of the gap). From each method's conduction edge, 29 levels lay on average 0.57 eV higher in r²SCAN than in the RPA with G₀W₀'s edge, and 0.40 higher in HSE06 (19 and 14% of G₀W₀'s gap). DD-PBE0's and HISS's differed from the RPA's by 2 and 5% of it (root mean squares), though their gaps are 17% wider. Those tests were made before the hydroxyl was searched at −1. With about twice the starts its energy stayed within 0.05 eV at 17 of 24 sites, fell at six, by up to 0.3 eV (about 25% of r²SCAN's gap), and rose at one, by 0.4. A site then also starts from the whole cell's other minima, which lowered about one in eight, by a median of 0.3 eV and up to 1.2. Others may be missed by as much. In cells eight times as large, 20 forms with two electrons trapped beside one H were relaxed again too. Five of the nine whose filled level lay over r²SCAN's conduction edge or within 0.3 eV of it gave them to the band, but none of 11 deeper ones. With their electrons kept, their levels moved by 0.05 eV (root mean square; 3% of r²SCAN's gap). With the hydroxyl, 13 r²SCAN levels differed in VASP by 0.02 eV (2% of the gap), and 11 lay on average 0.57 eV over the RPA's, HSE06's 0.36 over, DD-PBE0's 0.04 under and HISS's 0.06 over (19, 12, 1 and 2% of G₀W₀'s gap). The correction for images puts its whole charge at the H, which by a model of two point charges lowers its level by about 0.02 eV.", "lab_check": "We found no measured thermodynamic level or formation energy of this defect in an amorphous film, so those and their trends with composition are unchecked. r²SCAN and HSE06 make H a shallow donor in crystalline ZnO, In₂O₃ and β-Ga₂O₃, as H or muonium is observed to be, while DD-PBE0 and HISS put its (+1/−1) level 0.3 eV under β-Ga₂O₃'s conduction edge. In dense amorphous InGaZnO₄ each method makes the lowest H⁺ stabler than the lowest H⁻ up to the conduction edge, in all eight cells, and in HSE06 no neutral atom was stable at any of 58 sites, as measured carriers and muons imply. A hydroxyl beside two trapped electrons, which was searched after that check, is stabler than the cell's lowest H⁺ at the edge in one of them in DD-PBE0 and HISS, and in none in r²SCAN or HSE06. With no bar set, H⁻'s filled level there (at the 50 or so sites where it stood out from the valence band) was on average 27% shallower in HSE06 than a measured state that grows with H but may be OH's, and 3 to 6% deeper in HISS and DD-PBE0. Five of hydrogen's harmonic wavenumbers in crystalline ZnO and In₂O₃ were 5.3% from measured ones in r²SCAN (root mean square, with the stretches' anharmonicity taken out), which just misses our bar of 5%. HSE06's gap of amorphous InGaZnO₄ is 21% under measured ones, and DD-PBE0's and HISS's are 8 to 9% over.", "cell": {"atoms": "In48 Ga24 O108", "side_Å": 13.2, "film's_density_g/cm³": 6.44}, "site": "cell 5, site 160, an O that was chosen at random, apart from its cell's others", "cell's_gap_eV": {"r²SCAN": 1.41}, "calculated_static_permittivity_in_the_correction": 14.8, "charges": [{"charge": "+1", "starting_structures": "57, of which 8 went to another place or bonding", "hydrogen_is": "a hydroxyl", "hydrogen": [{"nearest_O_Å": 0.983, "next_O_Å": 1.82, "between_those_O_Å": 2.77, "nearest_O's_metals": "Ga at 1.93 Å (5 O), In at 2.21 Å (6 O), Ga at 2.34 Å (5 O)", "Bader_charge_e": 0.61}], "from_the_chosen_site_Å": 3.44, "film's_change": {"furthest_move": "O by 0.97 Å", "move_over_0.5_Å": "3 O", "bonds_broken": "2 In–O", "bonds_made": "1 In–O and 1 Ga–O"}, "atoms_within_3.5_Å_xyz": "H 0.00 0.00 0.00; O -0.83 -0.52 0.08; O 1.18 1.39 0.03; Ga -0.84 -1.25 1.87; O 1.03 -1.32 1.90; In -2.29 0.66 -1.09; Ga -0.01 2.79 0.50; Ga 2.18 1.01 -1.54; O -1.70 2.28 0.22; O 2.02 -0.73 -2.14; In 2.52 0.23 1.70; Ga -1.49 -2.55 -0.89; O -1.64 0.60 2.67; O -2.30 -1.29 -1.98; O -1.13 1.84 -2.60; O 0.15 -3.04 -1.54; O -1.78 -2.76 0.93", "H's_wavenumbers_cm⁻¹": [3367, 1122, 775], "formation_energy_eV": {"r²SCAN": -0.86}, "of_which_the_images'_correction_in_r²SCAN_eV": 0.1, "to_add_for_a_free_energy_eV": {"for its H, against 0.05 bar of H₂": {"100 °C": 0.44}}}, {"charge": "0", "searched_without": "any start from the hydroxyl beside trapped electrons, which with one electron may be a form too, and the lowest", "starting_structures": "2, of which 2 gave electrons to the conduction band", "no_form": "r²SCAN found none here, and the hybrids weren't tried."}, {"charge": "−1", "searched_as": "H⁻ on metal", "starting_structures": "45, of which 8 went to another place or bonding and 11 gave electrons to the conduction band", "hydrogen_is": "H on metal", "hydrogen": [{"nearest_O_Å": 2.452, "its_metals": "In at 1.89 Å (5 O), In at 2.29 Å (5 O)", "Bader_charge_e": -0.46}], "from_the_chosen_site_Å": 3.68, "film's_change": {"furthest_move": "O by 1.18 Å", "move_over_0.5_Å": "4 O", "bonds_broken": "3 In–O", "bonds_made": "3 In–O"}, "atoms_within_3.5_Å_xyz": "H 0.00 0.00 0.00; In -1.43 -0.05 1.24; In 0.84 1.00 -1.88; O -0.12 2.36 -0.65; O -1.69 -1.96 0.29; O 1.15 -0.90 -2.55; O 2.76 -1.13 0.09; Ga 2.89 0.61 0.75; Ga -1.87 2.18 -1.17; O 2.46 1.78 -0.66; O -0.91 1.63 2.50; O -0.70 -1.56 2.63; In 1.56 -2.51 -1.16; O -2.97 1.12 -0.14; O 2.02 1.03 2.37; O -1.33 1.23 -2.78", "H's_wavenumbers_cm⁻¹": [1200, 787, 564], "highest_filled_Kohn–Sham_level_with_over_8%_on_H,_where_near_or_over_the_valence_edge_eV": {"r²SCAN": -0.85}, "formation_energy_eV": {"r²SCAN": 1.56}, "of_which_the_images'_correction_in_r²SCAN_eV": 0.1, "a_lower_form_one_hop_away": {"hop": "H moves among the metals", "barrier_in_r²SCAN_eV": 0.6, "formation_energy_eV": {"r²SCAN": 1.27}}, "to_add_for_a_free_energy_eV": {"for its H, against 0.05 bar of H₂": {"100 °C": 0.27}}}, {"charge": "−1", "searched_as": "a hydroxyl beside two trapped electrons", "starting_structures": "95, of which 54 gave electrons to the conduction band, 9 went to another place or bonding and 3 trapped their charge elsewhere in the film", "hydrogen_is": "a hydroxyl", "hydrogen": [{"nearest_O_Å": 0.994, "next_O_Å": 1.7, "between_those_O_Å": 2.68, "nearest_O's_metals": "In at 2.24 Å (3 O), In at 2.29 Å (5 O), In at 2.33 Å (7 O)", "Bader_charge_e": 0.6}], "trapped_electrons": {"of_the_highest_filled_level": "In with 3 O has 28% (and gains 0.82 e), Ga with 3 O has 10% (and gains 0.31 e)", "closest_of_those_metals": "In–Ga at 2.63 Å, against 3.17 in the perfect film"}, "from_the_chosen_site_Å": 3.14, "film's_change": {"furthest_move": "O by 1.52 Å", "move_over_0.5_Å": "3 O and 1 In", "bonds_broken": "6 In–O and 1 Ga–O", "bonds_made": "3 In–O"}, "atoms_within_3.5_Å_xyz": "H 0.00 0.00 0.00; O -0.81 -0.27 -0.50; O 1.50 0.13 0.80; In -0.56 -2.48 -0.21; In -0.24 0.90 -2.42; In 0.40 0.51 2.53; O 1.71 0.28 -1.95; O -0.69 2.12 1.54; Ga 2.48 1.13 -0.53; O -1.34 2.19 -1.07; In -2.71 0.93 -0.08; O -0.86 -1.40 2.66; O 1.51 2.80 -0.57; O 0.52 -2.54 -2.01; Ga -0.15 3.30 0.10; O 1.51 -2.98 0.59; In 2.87 -1.34 1.48", "H's_wavenumbers_cm⁻¹": [3135, 1092, 960], "trapped_electrons'_Kohn–Sham_level_eV": {"r²SCAN": -0.27}, "formation_energy_eV": {"r²SCAN": 1.26}, "of_which_the_images'_correction_in_r²SCAN_eV": 0.13, "to_add_for_a_free_energy_eV": {"for its H, against 0.05 bar of H₂": {"100 °C": 0.44}}, "relaxed_at_+1,_in_r²SCAN_at_the_lower_cutoff": {"over_the_form_given_at_+1_eV": 0.56, "film's_furthest_atom_from_its_first_place_Å": 1.74}}], "level_(+1/−1)_from_the_conduction_edge_eV": {"r²SCAN": 1.06}, "that_level_with_each_form_at_−1_eV": {"searched as H⁻ on metal": {"r²SCAN": 1.21}, "searched as a hydroxyl beside two trapped electrons": {"r²SCAN": 1.06}}, "that_level_with_the_lower_forms_one_hop_away_eV": {"r²SCAN": 1.06}, "stable_charge_at_the_conduction_edge,_before_any_hop": {"r²SCAN": "+1"}, "those_methods_agree_on_it": true, "notes": ["In the first form at −1, it settled outside the places or the bonding that were searched, and the values are for where it went.", "HSE06's relaxation of the perfect film moved an atom by 0.6 Å, so its formation energies may include a change of the film's own.", "In the second form at −1, in r²SCAN, the highest filled level lies over the conduction edge or within 0.3 eV of it, so in a larger cell the band may take its electrons.", "In the second form at −1, a start whose charge was trapped further off, and so doesn't count as this defect's, lay 0.1 eV lower in the search."], "note_on_the_runs": "A run of rough relaxations has up to four, with the time of all and the steps of the longest.", "run_times": ["rough r²SCAN relaxations of a search, in our DFT code, 31 runs (180 to 181 atoms): 57 to 745 s each on 8 vCPUs (AMD EPYC).", "relaxations with a learned potential, and not DFT, 2 runs (181 atoms): 7 to 8 s each on one shared H100.", "rough r²SCAN relaxations of a search, in our DFT code, 30 runs (180 to 181 atoms): 158 to 3,227 s each on 4 vCPUs (AMD EPYC, Intel Xeon).", "r²SCAN relaxation and single point, in our DFT code, 7 runs (180 to 181 atoms): 184 to 460 s each on 8 vCPUs (AMD EPYC, Intel Xeon).", "single points in HSE06, DD-PBE0, HISS, with the search for lower states, in our DFT code, 2 runs (181 atoms): 817 to 882 s each on 16 vCPUs (AMD EPYC).", "HSE06 relaxation and single point, in our DFT code, 2 runs (181 atoms): 597 to 670 s each on 16 vCPUs (AMD EPYC, Intel Xeon).", "r²SCAN force constants by finite differences, in our DFT code, 3 runs (181 atoms): 175 to 939 s each on 8 vCPUs (AMD EPYC, Intel Xeon).", "the molecule H₂ in each method, in our DFT code (2 atoms): 61 s on one H200.", "single points in HSE06, DD-PBE0, HISS, with the search for lower states, in our DFT code (181 atoms): 59 s on one H100.", "HSE06 relaxation and single point, in our DFT code (181 atoms): 34 s on one H100.", "single points in HSE06, DD-PBE0, HISS, with the search for lower states, in our DFT code (180 atoms): 40 s on one H200.", "HSE06 relaxation and single point, in our DFT code (180 atoms): 22 s on one H200.", "single points in r²SCAN, HSE06, DD-PBE0, HISS, with the search for lower states, in our DFT code (180 atoms): 133 s on one H200.", "single points in HSE06, with the search for lower states, in our DFT code (180 atoms): 39 s on one H200."]}